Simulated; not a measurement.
{"material": "P-3m1 NiTe₂(0001) on R-3m Pt₂Te₃(0001)", "family": "joints between two conductors", "design": {"substrate": "Pt2Te3", "film": "NiTe2", "fit": 1}, "method": "One abrupt interface between two stoichiometric slabs in vacuum, at 0 K, with the film strained to the substrate. Indices are on the axes of each space group's standard setting. Each crystal was relaxed beforehand in r²SCAN+rVV10 in VASP. The learned potential PET-MAD ranked its faces and endings, and with D3 chose the arrangement, and but for magnetic metals and some other magnets set the film's thinning and inner displacements and each slab's far face, which DFT holds as they are. r²SCAN+rVV10 in our DFT code (PAW, 480 eV, dipole correction) relaxed up to 6 Å on each side of the interface, and the same atoms of each slab alone, for up to three pairs of endings. The values are those of the pair with the highest work of separation less the cost of its two cuts, which is the potential's less what the bare slabs gain in DFT.", "check_against_measurements": {"summary": "The works were compared with published values for 30 pairs. The 6 pairs of solid elements, whose values rest on estimated surface energies, were 0.27 J/m² off (root mean square), but the 24 of a metal on a carbide, nitride or boride, mostly measured as liquid drops and then raised by 28% (the median by which the solid metals' calculated surface energies exceed their liquids' measured surface tensions), were 1.3 J/m² too high on average, and their differences hardly beat predicting none (1.15 against 1.26 J/m²). The work functions of 41 faces, nearly all of elements, were 0.31 eV off, and 0.11 eV too low on average. Works between other compounds, and the distance, are unchecked. About a fifth of the library was added after this comparison: most of its magnets, ordered alloys and semimetals, every crystal of over 24 atoms, and those with Pr, Nd or a noble gas.", "properties": {"work of separation": {"bar": "missed, with an error in a change of 1.18 J/m², against a bar of 0.45 and 1.44 for predicting no change", "least_change_taken_as_resolved": "1.45 J/m²"}, "contact potential": {"bar": "missed, with an error in a change of 0.41 eV, against a bar of 0.30 and 0.82 for predicting no change", "least_change_taken_as_resolved": "0.45 eV"}}}, "warnings": ["Nothing tests how far the two crystals would react in time, or whether this interface could be grown. Other faces, endings or oxygen contents can give very different values."], "substrate": {"formula": "Pt2Te3", "space_group": "R-3m", "lattice_lengths_A": [4.014, 4.014, 51.778], "face": "(0001)", "cells_in_the_ending": 1, "outer_planes_before_relaxing": "Te, Pt at 1.4 Å, Te at 2.7 Å", "on_the_relaxed_bare_face": "each element's outermost atom lies at a depth of 0.0 Å for Te and 1.4 Å for Pt", "bare_work_function_eV": 4.68}, "film": {"formula": "NiTe2", "space_group": "P-3m1", "lattice_lengths_A": [3.849, 3.849, 5.288], "face": "(0001)", "cells_in_the_ending": 1, "outer_planes_before_relaxing": "Te, Ni at 1.3 Å, Te at 2.6 Å", "on_the_relaxed_bare_face": "each element's outermost atom lies at a depth of 0.0 Å for Te and 1.2 Å for Ni", "note": "The lattice lengths are the unstrained crystal's, and the bare levels the strained film's.", "bare_work_function_eV": 4.7}, "fit": "1 cell of NiTe₂(0001) on 1 of Pt₂Te₃(0001), with [1-210] along [1-210], in 14.0 Å² and 19 atoms; the film is strained by +4.3% and +4.3% in the plane and −5.8% along its normal", "values": {"work_of_separation_J_per_m2": 0.58, "shortest_distance_across_A": 3.47, "contact_potential_eV": 0.02}, "standard_errors": {}, "definitions": {"work_of_separation_J_per_m2": "The energy to part the interface into two relaxed slabs, with the film still strained.", "shortest_distance_across_A": "The shortest distance between an atom of the substrate and one of the film.", "contact_potential_eV": "The film's work function less the substrate's, on the bare faces that join."}, "search": ["the learned potential PET-MAD, with D3's dispersion, relaxed 32 placings, and has a work of separation of 0.65 J/m² for this one", "Pt₂Te₃ ends, before relaxing and in one cell of its face, in Te, Pt at 1.4 Å, Te at 2.7 Å", "NiTe₂ ends, before relaxing and in one cell of its face, in Te, Ni at 1.3 Å, Te at 2.6 Å"], "other_endings": [], "bonding": "shortest distance across 3.47 Å (Te–Te, the film's atom first); contacts within 1.17 times their covalent radii and 0.7 Å of both atoms' shortest: none", "structure": {"cell_A": [[4.014, 0.0, 0.0], [-2.007, 3.476, 0.0], [0.0, 0.0, 43.2]], "symbols": "Te Pt Te Te Pt Pt Te Te Pt Te Te Ni Te Te Ni Te Te Ni Te", "substrate_atoms": 10, "positions_from_the_learned_potential_A": [[-0.01, 2.31, 6.66], [2.0, 1.15, 8.05], [2.0, 3.47, 9.43], [0.0, 2.32, 12.13], [2.01, 1.16, 13.33], [2.01, 3.48, 14.8], [-0.0, 2.32, 16.0], [2.0, 1.17, 18.67], [-0.0, 0.01, 20.05], [-0.0, 2.32, 21.42], [0.0, 2.34, 36.54], [0.01, 0.02, 35.3], [2.01, 1.18, 34.09], [-0.0, 2.34, 31.5], [-0.0, 0.02, 30.28], [2.0, 1.18, 29.05], [-0.0, 2.33, 26.48], [-0.0, 0.01, 25.25], [2.01, 1.17, 24.03]], "relaxed_positions_A": [[-0.01, 2.31, 6.66], [2.0, 1.15, 8.05], [2.0, 3.47, 9.43], [0.0, 2.32, 12.13], [2.01, 1.16, 13.33], [2.01, 3.48, 14.8], [0.0, 2.32, 16.0], [2.01, 1.16, 18.65], [0.0, 0.0, 20.03], [0.0, 2.32, 21.41], [0.02, 2.33, 36.54], [0.02, 0.01, 35.29], [2.02, 1.17, 34.09], [0.01, 2.33, 31.5], [0.01, 0.01, 30.27], [2.02, 1.17, 29.05], [-0.0, 2.33, 26.5], [-0.0, 0.01, 25.23], [1.99, 1.18, 24.0]], "largest_force_eV_per_A": 0.015}, "run_times": ["structure search with the learned potential PET-MAD and D3 (19 atoms): 50 s on 16 vCPUs (AMD EPYC).", "r²SCAN+rVV10 relaxation of a slab in our DFT code, 3 runs (9 to 19 atoms): 25 to 38 s each on 16 vCPUs (AMD EPYC).", "r²SCAN+rVV10 single point of a slab in our DFT code, 3 runs (9 to 19 atoms): 11 to 34 s each on 16 vCPUs (AMD EPYC)."]}